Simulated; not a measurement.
{"formula": "V3GaC2", "space_group": "P6_3/mmc", "property": "surface energy and work function", "of": {"face": "(1 0 -1 0)", "termination": "0.5 Ga (out of VGa), with V (out of VC) at 0.84 Å, C (out of VC) at 1.69 Å, VGa0.5 (out of VGa) at 2.53 Å and VC at 3.37 Å beneath it as cut"}, "method": {"name": "r²SCAN on a slab", "program": "dft", "known_error": "In our r²SCAN tests, work functions were 0.2 eV too low on average and up to 0.7 (37 faces of 16 crystals), and five elements' mean surface energies within 21% of measurement; compounds' are untested."}, "notes": ["The surface stress is rough: in our test on one face of a metal, it went from 0.8 to 1.9 N/m with the mesh and the thickness.", "The cut isn't flat, but goes round some atoms.", "The cut breaks 38.9 V–V (2.85 to 2.92 Å), 15.6 V–C (1.99 to 2.09 Å), 7.8 Ga–Ga (2.92 Å) and 7.8 V–Ga (2.70 Å) bonds per nm², for the two new faces together.", "The slab is bare and stoichiometric. A learned potential (PET-OMat) chose its cut and starting positions, from which r²SCAN relaxed it. A reconstruction may have been missed, and no other thickness was tried."], "structure": {"cell": {"a": 2.919, "c": 17.603}, "sites": [["V", "2a", 0, 0, 0], ["V", "4f", "1/3", "2/3", 0.1303], ["Ga", "2b", 0, 0, 0.25], ["C", "4f", "1/3", "2/3", 0.57]], "relaxed_in": "r²SCAN", "starting_structure": "a calculated one, made by putting other elements into a structure from the Materials Project or the Crystallography Open Database and relaxing it with the learned potential PET-OMat", "slab": {"atoms": 60, "thickness_A": 12.6, "surface_cell": {"a": 2.92, "b": 17.6, "gamma": 90.0}}}, "values": {"surface_energy_J_per_m2": 2.02, "work_function_eV": 4.25, "tensile_surface_stress_averaged_over_directions_N_per_m": 2.0, "outer_atoms_move_out_from_slab_middle_A": {"Ga": -0.14}}, "ground_state": {"method": "r²SCAN", "program": "dft", "energy_above_hull_meV_per_atom": 0, "magnetic_order": "none"}, "run_times": {"this_property": ["The learned potential PET-OMat, first guess at the structure, which DFT may not use (12 atoms): 6 s on 4 vCPUs (Intel Xeon).", "The learned potential PET-OMat, screening and relaxations of candidate slabs, 4 runs: from 27 s (at most 112 atoms, 1 face) to 2.8 min (at most 112 atoms, 13 faces) on 16 vCPUs, summing to 5.9 min.", "r²SCAN relaxation in a fixed cell (60 atoms, 39 k-points, cell with vacuum, 6 steps): 5 s on one H100 GPU.", "r²SCAN relaxation in a fixed cell (60 atoms, 39 k-points, cell with vacuum, 5 steps): 2.5 min on 16 vCPUs (AMD EPYC).", "r²SCAN single point (60 atoms, 76 k-points, cell with vacuum): 5 s on one H100 GPU.", "r²SCAN single point, 2 runs: 23 s (12 atoms, 1,976 k-points) and 4.1 min (60 atoms, 76 k-points, cell with vacuum) on 16 vCPUs.", "r²SCAN single point, 2 runs (12 atoms): 28 s (1,444 k-points) and 2.5 min (1,976 k-points) on 4 vCPUs (Intel Xeon).", "r²SCAN relaxation in a fixed cell (12 atoms, 169 k-points, cell with vacuum, 5 steps): 11 s on 16 vCPUs (AMD EPYC).", "r²SCAN single point (12 atoms, 361 k-points, cell with vacuum): 24 s on 4 vCPUs (AMD EPYC).", "Together these used 3.7 vCPU-hours and 10 s of an H100.", "These runs were for 3 cuts of its faces together."]}}